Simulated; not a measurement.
{"formula": "PdP3", "space_group": "Im-3", "property": "pair of antisites", "of": {"defect": "P and Pd on each other's sites", "charge": 0}, "method": {"name": "r²SCAN supercell, relaxed in a fixed cell", "program": "dft", "known_error": "It wasn't checked against measurement; in our tests larger cells changed it by up to 0.52 eV, and may change it by more where the two atoms aren't neighbours or leave their sites."}, "notes": ["Two nearby atoms of unlike elements, from among P and Pd, were exchanged in a supercell of 64 atoms that repeats every 11.6 Å, and all atoms were relaxed in the fixed cell."], "caution": "Some of these results are doubtful; see the notes after them.", "values": {"energy_to_exchange_two_nearby_atoms_eV": 2.18}, "structure": {"cell": {"a": 8.181}, "sites": [["Pd", "8c", 0.25, 0.25, 0.25], ["P", "24g", 0, 0.1346, 0.3638]], "relaxed_in": "r²SCAN", "starting_structure": "a calculated one from the Materials Project"}, "ground_state": {"method": "r²SCAN", "program": "dft", "energy_above_hull_meV_per_atom": 81, "magnetic_order": "none"}, "notes_on_the_results": {"notes": ["The pair is P–Pd (2.44 Å), whose exchange takes 2.18 eV.", "The mean distance to the atoms that were nearest to each site goes from 2.33 to 2.42 Å with Pd on P's site (3 P and 1 Pd, which end at 2.29 to 2.69 Å) and from 2.44 to 2.44 Å with P on Pd's site (1 Pd and 5 P).", "A learned potential (PET-OMat) gave DFT its first guess, and found no other low minimum by pushing the atoms around this pair, leaving aside any in which it goes back. The relaxation kept any symmetry that the pair has, which may be all that stops its atoms from going back."]}, "run_times": {"this_property": ["The learned potential PET-OMat, relaxations of a supercell with an antisite pair (64 atoms, 1 defect position): 43 s on 16 vCPUs (AMD EPYC).", "r²SCAN relaxation in a fixed cell, 2 runs (64 atoms, 16 k-points): 41 s (4 steps) and 64 s (7 steps) on 16 vCPUs (AMD EPYC).", "r²SCAN single point, 3 runs (64 atoms): from 68 s (16 k-points, spin-polarised) to 3.0 min (5×5×5 k-mesh) on 16 vCPUs (AMD EPYC), summing to 5.3 min.", "r²SCAN single point, 2 runs (16 atoms): 9 s (4×4×4 k-mesh) and 27 s (500 k-points) on 4 vCPUs.", "Together these used 2.1 vCPU-hours.", "Its runs, timed or not, include those on the perfect crystal."]}}